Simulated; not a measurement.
{"formula": "Rb2RuCl4F2", "space_group": "C2/m", "property": "a calculation that gave no result", "of": {"calculation": "magnetocrystalline anisotropy", "settings": {"functional": "r2SCAN", "self-consistent": false}}, "method": {"name": "magnetocrystalline anisotropy, for the crystal as relaxed in r²SCAN+rVV10", "program": "dft"}, "notes": ["The remaining notes are on the crystal's structure and ground state.", "Without a U, the gap in r²SCAN+rVV10 of a compound with moments on an open d shell can be several times too narrow.", "r²SCAN+rVV10 can choose the wrong magnetic order, or give one to a crystal that really has none."], "caution": "The crystal's structure or ground state is in some doubt; see the notes after the results.", "structure": {"cell": {"a": 9.077, "b": 9.842, "c": 6.664, "beta": 132.64}, "sites": [["Rb", "4g", 0, 0.2161, 0], ["Ru", "2c", 0, 0, 0.5], ["Cl", "4h", 0, 0.239, 0.5], ["Cl", "4i", 0.2808, 0, 0.9714], ["F", "4i", 0.1638, 0, 0.419]], "relaxed_in": "r²SCAN+rVV10", "starting_structure": "a calculated one, made by putting other elements into a structure from the Materials Project or the Crystallography Open Database and relaxing it with the learned potential PET-OMat"}, "ground_state": {"method": "r²SCAN+rVV10", "program": "dft", "energy_above_hull_meV_per_atom": 8, "magnetic_order": "antiferromagnetic"}, "notes_on_the_results": {"notes": ["The anisotropy is not settled, since second variation couldn't be solved, and self-consistent runs alone aren't made for an order of so low a symmetry. The finest k-mesh has 32 points, with a smearing of 0.05 eV.", "The remaining notes are on the crystal's structure and ground state.", "The ground state leaves out spin–orbit coupling, which is strong on Ru, and can change or remove the moments, and with them the order and any gap."]}, "run_times": {"this_calculation": ["r²SCAN single point with force-theorem magnetic anisotropy, stopped by an error (18 atoms, 32 k-points, spin-polarised): 45 s on 16 vCPUs (Intel Xeon).", "r²SCAN single point (18 atoms, 32 k-points, spin-polarised): 66 s on 4 vCPUs (Intel Xeon).", "pymatgen, Ewald sums of magnetic dipoles: 1 s on 4 vCPUs (AMD EPYC).", "Together these used 16 vCPU-minutes."]}}